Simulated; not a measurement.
{"formula": "Sr2ScNbO6", "space_group": "C2/m", "property": "band gap", "method": {"name": "HSE06, without phonons or spin–orbit coupling, but for the values that name the coupling", "program": "dft"}, "notes": ["HSE06's band edges were sought on its k-mesh, at points where the ground state's bands lie at or near their edges, and where its own levels pointed to a narrower gap. So a place that symmetry doesn't fix is usually taken from those bands, and is only rough.", "Coordinates of k are in the reciprocal axes of the conventional cell."], "values": {"band_gap_eV": 4.5, "gap_type": "indirect", "valence_top_at": "zone-boundary point k = (1, 0, 0)", "conduction_bottom_at": "Γ", "least_direct_gap_eV": 4.57, "least_direct_gap_at": "near k = (0.36, 0, 0)", "band_gap_with_spin_orbit_eV": 4.49}, "structure": {"cell": {"a": 9.852, "b": 5.699, "c": 5.731, "beta": 125.46}, "sites": [["Sr", "4i", 0.2498, 0, 0.7438], ["Sc", "2a", 0, 0, 0], ["Nb", "2d", 0, 0.5, 0.5], ["O", "4i", 0.2569, 0, 0.1907], ["O", "8j", 0.0355, 0.2555, 0.2926]], "relaxed_in": "r²SCAN", "starting_structure": "a calculated one from the Open Quantum Materials Database"}, "ground_state": {"method": "r²SCAN", "program": "dft", "energy_above_hull_meV_per_atom": 0, "band_gap_eV": 3.48, "magnetic_order": "none"}, "notes_on_the_results": {"notes": ["The gap with spin–orbit coupling is HSE06's, less the 0.01 eV that the coupling takes from the gap in r²SCAN on this structure."], "on_the_method": {"known_error": "In our tests on 35 oxides of early transition metals to which it gave over 4 eV, HSE06's gap was always wider than the measured one, mostly an edge of absorption, by 1.0 eV on average."}}, "run_times": {"this_property": ["HSE06 single point with band energies (10 atoms, 48 k-points, bands at 4 k-points): 13 s on 16 vCPUs (AMD EPYC).", "r²SCAN+SOC single point with band energies (10 atoms, 4×4×4 k-mesh, with a search for the band edges over many further k-points): 11 s on 16 vCPUs (AMD EPYC).", "Together these used 6.4 vCPU-minutes.", "Of these, the runs added for a study of the band edges with spin–orbit coupling (methods run: r²SCAN+SOC) used 2.9 vCPU-minutes.", "A calculation may also rest on runs that weren't added for it."]}}